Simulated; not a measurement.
{"formula": "Na2LiNpBr6", "space_group": "R3", "property": "refractive index and optical absorption", "method": {"name": "r²SCAN+rVV10 by independent particles, moved to HSE06's gap, without excitons, local fields, phonons or spin–orbit coupling", "program": "dft", "known_error": "We have no test on magnets, and in our tests on 54 other crystals with direct gaps over 1.2 eV, it missed the refractive index measured below the gap by 3% on average."}, "notes": ["In a magnet one shift for all transitions is crude, and those within an ion's own shell, which colour many such crystals, are missing. With Np, spin–orbit coupling could lower the edge by anything from almost nothing to about 1.2 eV, and no value from this spectrum is corrected for that. If p, d or f levels of Np form a band edge, spin–orbit coupling mixes them, which can brighten a weak or forbidden transition, though not one that parity forbids, and can shrink the spread between polarisations. r²SCAN+rVV10 misplaces the f levels of Np, so the transitions from or to them are unreliable.", "Spin–orbit coupling, which is left out, splits a partly filled f shell, and may change the gap and this spectrum markedly.", "The onsets share the error of HSE06's gap. We have no test on such magnets, and in our tests on four magnetic dioxides of actinides HSE06 missed the measured gap by 0.3 eV on average.", "The remaining notes are on the crystal's structure and ground state.", "A partly filled 5f shell has several states in r²SCAN, and a calculation can end in one that is up to 0.1 eV per atom above the lowest, with another gap and another ranking of the magnetic orders.", "The ground state's moments on neptunium are the spins alone, without the orbital moments that spin–orbit coupling brings. The real moments on neptunium, and their order, may be quite different, or they may vanish.", "r²SCAN puts the filled 5f levels of neptunium too high and the empty ones too low, so the real gap may be much wider than r²SCAN's, as it was by 1.5 to 2 eV in our tests of three dioxides.", "r²SCAN+rVV10 can choose the wrong magnetic order, or give one to a crystal that really has none."], "caution": "Some of these results are doubtful; see the notes after them.", "values": {"refractive_index_at_long_wavelengths": 1.74, "electronic_permittivity": 3.04, "refractive_index_at_589_nm": 1.77, "refractive_index_at_589_nm_by_polarisation": {"across c": 1.76, "along c": 1.79}, "birefringence_at_long_wavelengths": 0.018, "birefringence_at_589_nm": 0.023, "abbe_number": 37, "onset_of_direct_absorption_at_1_per_μm_eV": 4.91, "onset_above_band_gap_eV": 1.17, "onset_of_direct_absorption_at_10_per_μm_eV": 5.05, "direct_absorption_at_589_nm_per_μm": 0, "efficiency_of_an_ideal_solar_cell_0.5_μm_thick_by_direct_absorption_percent": 0.1}, "structure": {"cell": {"a": 7.196, "c": 19.681}, "sites": [["Na", "3a", 0, 0, 0], ["Na", "3a", 0, 0, 0.4978], ["Li", "3a", 0, 0, 0.1986], ["Np", "3a", 0, 0, 0.692], ["Br", "9b", 0.0287, 0.6877, 0.2654], ["Br", "9b", 0.0391, 0.3536, 0.7707]], "relaxed_in": "r²SCAN+rVV10", "starting_structure": "a calculated one from the Alexandria database"}, "ground_state": {"method": "r²SCAN+rVV10", "program": "dft", "energy_above_hull_meV_per_atom": 49, "magnetic_order": "ferromagnetic", "kind_of_order_is_decided_in_this_method": false}, "notes_on_the_results": {"notes": ["Every transition is moved up by 1.86 eV, which makes the least direct gap 3.76 eV, as in HSE06. The band gap in HSE06 is 3.74 eV, and without phonons nothing is absorbed between the two.", "The transition across r²SCAN+rVV10's least direct gap, at Γ, is forbidden or nearly so: its Kane energy 2|p|²/m is under 0.01 eV. No transition at that point up to 3.0 eV higher has a mean Kane energy of 1 eV.", "Direct absorption that is under 1 per μm, but can still matter in a thick piece, begins at the least direct gap of 3.76 eV.", "Some polarisation reaches 1 per μm at 3.90 eV, but from 3.96 to 4.88 eV none does, and only at 5.02 eV do they all. By axis, it is first reached at 5.02 eV across c and 3.90 eV along c. In between, the strongest absorption falls back to 0.00 per μm, at 4.36 eV.", "Up to 11 eV, the mean ε₂, smoothed by 0.1 eV, has peaks of 1.7 at 5.2 eV, 0.50 at 6.2 eV, 3.9 at 8.2 eV and 5.0 at 9.9 eV.", "A weaker band lies below the main absorption, and the onset at 1 per μm may be either's.", "The remaining notes are on the crystal's structure and ground state.", "The magnetic order is undecided, since the lowest states are too close to rank with confidence. The spins lie 7.2 Å or more apart and hardly couple, so they would be paramagnetic at all but the lowest temperatures."]}, "run_times": {"this_property": ["HSE06 single point with band energies, 2 runs (10 atoms, 3×3×3 k-mesh, bands at 4 k-points, spin-polarised): 2.5 to 2.6 min each on 16 vCPUs (Intel Xeon).", "PBEsol+U single point, 3 runs (10 atoms, 2×2×2 k-mesh, spin-polarised): 9 to 41 s each on 4 vCPUs (Intel Xeon), summing to 71 s.", "PBEsol+U search for the lowest filling of the orbitals (10 atoms, 2×2×2 k-mesh, spin-polarised, light settings): 1.8 min on 4 vCPUs (Intel Xeon).", "r²SCAN+rVV10 single point with independent-particle optics, 2 runs (10 atoms, 200 k-points, spin-polarised): 6.6 min (1 k-point for the optics, 32 empty bands) and 12 min (65 empty bands, k·p interpolation between the k-points) on 16 vCPUs (Intel Xeon).", "Together these used 6.6 vCPU-hours."]}}